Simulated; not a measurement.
{"formula": "Y2Rh4Ga3", "space_group": "Cmce", "property": "Bader charges", "method": {"name": "r²SCAN, with Bader's analysis of the density", "program": "our DFT code", "known_error": "In our tests on over 100 crystals, our DFT code's and VASP's mean charges of an element differed by 0.01 e in the median, and by about 0.3 e at most, in perchlorates, where our DFT code's match a calculation with all the electrons."}, "notes": ["Sites are numbered by element in the order of the structure's list, and are given only where an element's atoms differ by 0.05 e or more.", "A Bader charge is not an oxidation state: in a salt it's usually smaller, and in an alloy it also counts how the atoms share the space.", "Our own script averages the atoms' charges, and gives any maximum of the density on a bond between two like atoms of a non-metal or metalloid to those atoms.", "Electrons between the atoms, as in an electride, count as an atom's unless the density has a maximum there."], "values": {"mean_charges_e": {"Y": 1.72, "Rh": -1.01, "Ga": 0.21}, "charges_of_unlike_sites_e": {"Rh1": -0.99, "Rh2": -1.04, "Ga1": 0.16, "Ga2": 0.23}, "mean_basin_volumes_Å3": {"Y": 14.7, "Rh": 20.3, "Ga": 14.0}}, "structure": {"cell": {"a": 5.591, "b": 14.865, "c": 7.346}, "sites": [["Y", "8f", 0, 0.1083, 0.4178], ["Rh", "8e", 0.25, 0.4385, 0.25], ["Rh", "8f", 0, 0.1794, 0.0213], ["Ga", "4a", 0, 0, 0], ["Ga", "8e", 0.25, 0.2718, 0.25]], "relaxed_in": "r²SCAN", "starting_structure": "a calculated one from the Open Quantum Materials Database"}, "ground_state": {"method": "r²SCAN", "program": "our DFT code", "energy_above_hull_meV_per_atom": 0, "magnetic_order": "none"}, "run_times": {"this_property": ["Our DFT code, r²SCAN single point with Bader charges (18 atoms, 320 k-points): 35 s on 16 vCPUs (Intel Xeon)."]}}